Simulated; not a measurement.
{"formula": "RbCdZrF7", "space_group": "Cmcm", "property": "band gap", "method": {"name": "HSE06, without phonons or spin–orbit coupling, but for the values that name the coupling", "program": "dft"}, "values": {"band_gap_eV": 7.54, "gap_type": "direct", "valence_top_at": "Γ", "conduction_bottom_at": "Γ", "least_direct_gap_eV": 7.54, "band_gap_with_spin_orbit_eV": 7.53}, "structure": {"cell": {"a": 6.825, "b": 11.088, "c": 8.524}, "sites": [["Rb", "4a", 0, 0, 0], ["Cd", "4c", 0, 0.3082, 0.25], ["Zr", "4c", 0, 0.6939, 0.25], ["F", "4c", 0, 0.51, 0.25], ["F", "8f", 0, 0.2948, 0.5132], ["F", "8g", 0.1775, 0.8498, 0.25], ["F", "8g", 0.2047, 0.1419, 0.25]], "relaxed_in": "r²SCAN", "starting_structure": "a calculated one from the Materials Project"}, "ground_state": {"method": "r²SCAN", "program": "dft", "energy_above_hull_meV_per_atom": 2, "band_gap_eV": 6.13, "magnetic_order": "none"}, "notes_on_the_results": {"notes": ["The gap with spin–orbit coupling is HSE06's, less the 0.01 eV that the coupling takes from the gap in r²SCAN on this structure."], "on_the_method": {"known_error": "In our tests on 19 halides to which it gave over 6 eV, HSE06 was 2 eV narrower than the measured gap on average."}}, "run_times": {"this_property": ["HSE06 single point with band energies (20 atoms, 3×3×3 k-mesh, bands at 5 k-points): 29 s on 16 vCPUs (AMD EPYC).", "r²SCAN+SOC single point with band energies (20 atoms, 36 k-points, with a search for the band edges over many further k-points): 20 s on 16 vCPUs (AMD EPYC).", "Together these used 13 vCPU-minutes.", "Of these, the runs added for a study of the band edges with spin–orbit coupling (methods run: r²SCAN+SOC) used 5.3 vCPU-minutes.", "A calculation may also rest on runs that weren't added for it."]}}